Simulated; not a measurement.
{"formula": "Sr6Mn2RuO12", "space_group": "C2/m", "property": "plasma frequency and Fermi velocity", "method": {"name": "r²SCAN+U (U = 1.7 eV on Mn)", "program": "The DFT code and BoltzTraP2 26.3.1", "known_error": "In our tests on 28 metals, its plasma frequencies missed the measured ones by 13% in the median and were mostly too high, most of all in the magnets Fe and FeSn, at 1.7 and 2.6 times the measured."}, "notes": ["BoltzTraP2 interpolated the bands from 4236 irreducible k-points. The sums over the Fermi surface are at 300 K, without spin–orbit coupling. The plasma frequency is Drude's, unscreened. All electrons are taken to have one mean free path λ, which isn't calculated. Correlations that make electrons heavier are left out.", "These figures depend on the U, and this method can leave a real Mott insulator metallic.", "These are the figures of the magnetic order that is given, and can change much with that order.", "The remaining notes are on the crystal's structure and ground state.", "r²SCAN+U can choose the wrong magnetic order, or give one to a crystal that really has none."], "caution": "Some of these results are doubtful; see the notes after them.", "values": {"plasma_frequency_eV": 1.04, "rms_fermi_velocity_1e5_m_per_s": 3.44, "resistivity_times_mean_free_path_1e-16_ohm_m2": 173, "lowest_plasma_frequency_eV": 0.02, "highest_plasma_frequency_eV": 1.34, "resistivity_times_mean_free_path_along_best_axis_1e-16_ohm_m2": 110, "resistivity_times_mean_free_path_along_worst_axis_1e-16_ohm_m2": null, "spin_polarisation_of_current_percent": 100}, "structure": {"cell": {"a": 16.482, "b": 5.49, "c": 6.799, "beta": 113.8}, "sites": [["Sr", "4i", 0.1221, 0, 0.7159], ["Sr", "4i", 0.2176, 0, 0.2885], ["Sr", "4i", 0.4517, 0, 0.7091], ["Mn", "4i", 0.3318, 0, 0.9996], ["Ru", "2a", 0, 0, 0], ["O", "4e", 0.25, 0.25, 0], ["O", "4i", 0.0533, 0, 0.3193], ["O", "4i", 0.2814, 0, 0.6867], ["O", "4i", 0.3857, 0, 0.3135], ["O", "8j", 0.0824, 0.2486, 0]], "relaxed_in": "r²SCAN+U (U = 1.7 eV on Mn)", "starting_structure": "a guess, made by putting other elements into another crystal's structure, and relaxing or resizing it with learned potentials"}, "ground_state": {"method": "r²SCAN+U", "program": "dft", "energy_above_hull_meV_per_atom": 0, "magnetic_order": "ferrimagnetic"}, "notes_on_the_results": {"notes": ["The plasma frequency is 1.34 eV along b, 1.21 along a and 0.02 normal to the ab plane, with a root mean square of 1.04.", "The resistivity times λ is 110 × 10⁻¹⁶ Ω m² along b, 122 along a and over 100000 normal to the ab plane, with a harmonic mean of 173. A product of over 999 isn't given as a value, since it is only rough, and the k-mesh's noise can make it far too low.", "The mean plasma frequency is 1.04 eV for the majority spin and 0.00 eV for the minority spin, which add in squares. In these sums the two spins have 0.05 and 0.00 states per eV and atom. With one relaxation time, the current's spin polarisation is 100%, in favour of the majority spin.", "A plasma frequency under 0.2 eV may be mostly the k-mesh's noise.", "In this method it has few carriers, whose number rests on a slight overlap of the bands, so these figures are only rough.", "The remaining notes are on the crystal's structure and ground state.", "The crystal comes out as a metal with its U, which suits insulators: a U favours moments, and an order of charges or orbitals that would open a gap can be missed.", "The ground state leaves out spin–orbit coupling, which is strong on Ru, and can change or remove the moments, and with them the order and any gap."]}, "run_times": {"this_property": ["r²SCAN+U single point with band energies, 18 runs (21 atoms, 480 k-points, spin-polarised): from 71 s (bands at 70 k-points) to 2.5 min (bands at 530 k-points) on 16 vCPUs (AMD EPYC), summing to 32 min.", "BoltzTraP2, band interpolation and Boltzmann transport, 4 runs (21 atoms, 3 bands): from 3 s (70 irreducible k-points) to 10 s (1,569 irreducible k-points) on 4 vCPUs (Intel Xeon), summing to 19 s.", "BoltzTraP2, band interpolation and Boltzmann transport (21 atoms, 3 bands, 4,236 irreducible k-points): 36 s on 32 vCPUs (Intel Xeon).", "Together these used 8.9 vCPU-hours."]}}